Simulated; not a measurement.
{"formula": "Y4ZnInAl2", "space_group": "R-3m", "property": "plasma frequency and Fermi velocity", "method": {"name": "r²SCAN", "program": "The DFT code and BoltzTraP2 26.3.1", "known_error": "In our tests on 28 metals, its plasma frequencies missed the measured ones by 13% in the median and were mostly too high, most of all in the magnets Fe and FeSn, at 1.7 and 2.6 times the measured."}, "notes": ["BoltzTraP2 interpolated the bands from 132 irreducible k-points. The sums over the Fermi surface are at 300 K, without spin–orbit coupling. The plasma frequency is Drude's, unscreened. All electrons are taken to have one mean free path λ, which isn't calculated. Correlations that make electrons heavier are left out."], "structure": {"cell": {"a": 5.143, "c": 25.197}, "sites": [["Y", "6c", 0, 0, 0.1211], ["Y", "6c", 0, 0, 0.3715], ["Zn", "3a", 0, 0, 0], ["In", "3b", 0, 0, 0.5], ["Al", "6c", 0, 0, 0.2496]], "relaxed_in": "r²SCAN", "starting_structure": "a calculated one from the Alexandria database"}, "values": {"plasma_frequency_eV": 3.28, "rms_fermi_velocity_1e5_m_per_s": 5.09, "resistivity_times_mean_free_path_1e-16_ohm_m2": 25.6, "lowest_plasma_frequency_eV": 3.1, "highest_plasma_frequency_eV": 3.37, "resistivity_times_mean_free_path_along_best_axis_1e-16_ohm_m2": 24.1, "resistivity_times_mean_free_path_along_worst_axis_1e-16_ohm_m2": 29.5}, "ground_state": {"method": "r²SCAN", "program": "dft", "energy_above_hull_meV_per_atom": 39, "magnetic_order": "none"}, "notes_on_the_results": {"notes": ["The plasma frequency is 3.37 eV in the ab plane and 3.10 along c, with a root mean square of 3.28. On their own k-mesh, these sums have 0.38 states per eV and atom at the Fermi level.", "The resistivity times λ is 24.1 × 10⁻¹⁶ Ω m² in the ab plane and 29.5 along c, with a harmonic mean of 25.6."]}, "run_times": {"this_property": ["r²SCAN single point with band energies (8 atoms, 256 k-points, bands at 58 k-points): 14 s on 4 vCPUs (AMD EPYC).", "r²SCAN single point with band energies, 2 runs (8 atoms, 256 k-points): 8 s (bands at 132 k-points) and 11 s (bands at 320 k-points) on 16 vCPUs (AMD EPYC).", "BoltzTraP2, band interpolation and Boltzmann transport, 2 runs (8 atoms): 7 s (7 bands, 58 irreducible k-points) and 9 s (6 bands, 132 irreducible k-points) on 4 vCPUs (Intel Xeon).", "Together these used 7.1 vCPU-minutes."]}}